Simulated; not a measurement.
{"formula": "Cu2V3Sb(PO4)6", "space_group": "P1", "property": "relaxed structure and formation energy", "method": {"name": "r²SCAN+U (U = 1 eV on V)", "program": "dft", "known_error": "On oxides and halides with a U in our tests, it missed measured formation enthalpies by 0.03 eV per atom and volumes by 1% on average. Its competing phases and elements may have used any of our builds. Put on one zero, their energies agreed within 0.13 meV per atom in nine of ten, but about one magnetic run in fifty ended in another state."}, "notes": ["A learned potential took the relaxation's first steps, and DFT finished it. No distortion of lower symmetry was looked for, except any that an order of spins or orbitals brings, so the crystal may be unstable against one.", "The values with spin–orbit coupling rest on a further run, with no atom moved and the spins started along c. All the others leave it out.", "The hull is built from a list of measured and predicted phases of these elements, in the same method. Most of those were relaxed by a learned potential and then loosely by DFT, which in a few left the potential's cell as it was.", "The energies of the metals with a U, and of O₂, F₂ and Cl₂, each have a shift that is fitted to measured formation enthalpies.", "The states at the Fermi level are averaged over about 0.1 eV.", "A label such as Cu1 counts that element's sites, in the structure's order.", "r²SCAN binds monovalent Cu in oxides too weakly against divalent Cu and the metal, by about 0.1 eV for each Cu atom in our test against measurement. So it makes Cu₂O unstable against CuO and Cu, though the real one is stable.", "r²SCAN+U can choose the wrong magnetic order, or give one to a crystal that really has none.", "With a U, an order of the d orbitals can distort a crystal far more than it really does."], "caution": "Some of these results are doubtful; see the notes after them.", "values": {"formation_energy_eV_per_atom": -2.24, "energy_above_hull_meV_per_atom": 27, "band_gap_eV": 0.0, "states_at_fermi_level_per_eV_per_atom": 0.28, "unenhanced_sommerfeld_coefficient_mJ_per_K2_per_mol_of_atoms": 0.66, "density_g_per_cm3": 3.61, "volume_Å3_per_atom": 12.4, "magnetic_order": "ferrimagnetic", "kind_of_order_is_decided_in_this_method": false, "net_moment_μB_per_formula_unit": 4.0, "formation_energy_with_spin_orbit_eV_per_atom": -2.239, "band_gap_with_spin_orbit_eV": 0.0, "states_at_fermi_level_with_spin_orbit_per_eV_per_atom": 0.28, "dimensions_of_bonding": 3, "is_polar": true, "nearest_neighbours_Å": {"P–O": 1.48, "V–O": 1.88, "Sb–O": 1.93, "Cu–O": 1.94}, "neighbours": {"Cu1": "6 O at 2.08 to 2.58 Å", "Cu2": "5 O (4 at 1.94 to 2.10 and 1 at 2.53 Å)", "V1 and V3": "6 O at 1.91 to 2.06 Å [VO₆ octahedron, angles 77 to 98°]", "V2": "6 O at 1.88 to 2.08 Å [VO₆ octahedron, uneven bonds, angles 80 to 99°]", "Sb": "6 O (1 at 1.93, 2 at 1.94 and 3 at 1.96 Å) [SbO₆ octahedron, angles 85 to 97°]", "P1, P2, P3, P4, P5 and P6": "4 O at 1.48 to 1.56 Å", "O1, O2, O7, O9, O11, O22 and O23": "1 P at 1.54 to 1.56 Å, 1 Cu at 1.94 to 2.15 Å and 1 V at 2.02 to 2.08 Å", "O3, O4, O10, O13 and O24": "1 P at 1.54 to 1.56 Å and 1 Sb at 1.93 to 1.96 Å (P–O–Sb 133 to 169°)", "O5, O12, O14, O15, O16, O17, O20 and O21": "1 P at 1.48 to 1.52 Å and 1 V at 1.88 to 1.96 Å (P–O–V 144 to 170°)", "O6 and O19": "1 P at 1.49 to 1.53 Å, 1 V at 1.97 to 1.98 Å (P–O–V 152°) and 1 Cu at 2.48 to 2.58 Å", "O8": "1 P at 1.56 Å, 1 Sb at 1.94 Å (P–O–Sb 140°) and 1 Cu at 2.53 Å", "O18": "1 P at 1.53 Å, 1 V at 2.02 Å and 1 Cu at 2.25 Å"}, "shortest_distances_of_other_pairs_Å": {"Cu–P": 2.62, "Cu–V": 3.01}, "lowest_mixture_of_other_formulas": [{"formula": "VPO4", "space_group": "Cmcm", "share_of_atoms": 0.444, "formation_energy_eV_per_atom": -2.574, "structure_is_from": "the Materials Project"}, {"formula": "VSb3(PO4)6", "space_group": "R3", "share_of_atoms": 0.315, "formation_energy_eV_per_atom": -2.223, "structure_is_from": "the Materials Project"}, {"formula": "Cu3(PO4)2", "space_group": "P-1", "share_of_atoms": 0.241, "formation_energy_eV_per_atom": -1.758, "structure_is_from": "the Materials Project"}], "energy_above_that_mixture_meV_per_atom": 27}, "structure": {"cell": {"a": 8.495, "b": 8.517, "c": 8.589, "alpha": 90.34, "beta": 119.53, "gamma": 119.2}, "sites": [["Cu", "1a", 0, 0, 0], ["Cu", "1a", 0.1456, 0.3887, 0.6903], ["V", "1a", 0.2846, 0.4322, 0.1446], ["V", "1a", 0.6942, 0.0727, 0.3612], ["V", "1a", 0.7071, 0.573, 0.8684], ["Sb", "1a", 0.2698, 0.9146, 0.6322], ["P", "1a", 0.203, 0.764, 0.2432], ["P", "1a", 0.2046, 0.2507, 0.4649], ["P", "1a", 0.4921, 0.2508, 0.0421], ["P", "1a", 0.4937, 0.7514, 0.9611], ["P", "1a", 0.777, 0.7517, 0.5371], ["P", "1a", 0.7853, 0.2382, 0.7685], ["O", "1a", 0.0031, 0.2406, 0.4315], ["O", "1a", 0.0284, 0.7787, 0.0741], ["O", "1a", 0.1562, 0.738, 0.3994], ["O", "1a", 0.1831, 0.0623, 0.4819], ["O", "1a", 0.1987, 0.593, 0.1857], ["O", "1a", 0.2254, 0.2784, 0.3031], ["O", "1a", 0.298, 0.2285, 0.041], ["O", "1a", 0.329, 0.7444, 0.7617], ["O", "1a", 0.3395, 0.5471, 0.9532], ["O", "1a", 0.3827, 0.0845, 0.8689], ["O", "1a", 0.3841, 0.4122, 0.6567], ["O", "1a", 0.4214, 0.9527, 0.3273], ["O", "1a", 0.5664, 0.045, 0.6898], ["O", "1a", 0.5733, 0.9001, 0.1224], ["O", "1a", 0.5846, 0.5886, 0.3536], ["O", "1a", 0.6275, 0.4417, 0.028], ["O", "1a", 0.6403, 0.235, 0.2254], ["O", "1a", 0.6841, 0.7743, 0.961], ["O", "1a", 0.764, 0.7265, 0.7073], ["O", "1a", 0.774, 0.4018, 0.8136], ["O", "1a", 0.8025, 0.9386, 0.5146], ["O", "1a", 0.8419, 0.2616, 0.6201], ["O", "1a", 0.9591, 0.2258, 0.9411], ["O", "1a", 0.9827, 0.7581, 0.5853]], "relaxed_in": "r²SCAN+U (U = 1 eV on V)", "before_relaxation": {"source": "a calculated one from the Materials Project", "space_group": "R3", "cell": {"a": 8.632, "c": 21.358}, "sites": [["Cu", "3a", 0, 0, 0], ["Cu", "3a", 0, 0, 0.4956], ["V", "3a", 0, 0, 0.1384], ["V", "3a", 0, 0, 0.3536], ["V", "3a", 0, 0, 0.6374], ["Sb", "3a", 0, 0, 0.8531], ["P", "9b", 0.0034, 0.7135, 0.2457], ["P", "9b", 0.0408, 0.3737, 0.4109], ["O", "9b", 0.0064, 0.8099, 0.1856], ["O", "9b", 0.0079, 0.1944, 0.6865], ["O", "9b", 0.0232, 0.1869, 0.4146], ["O", "9b", 0.0233, 0.8376, 0.9154], ["O", "9b", 0.1421, 0.465, 0.4734], ["O", "9b", 0.1446, 0.6761, 0.9723], ["O", "9b", 0.168, 0.6871, 0.2436], ["O", "9b", 0.1695, 0.4796, 0.744]]}}, "notes_on_the_results": {"notes": ["The crystal's relaxation moved far from the starting structure.", "The crystal's relaxation began in space group R3 with 36 atoms in the primitive cell, and didn't keep that symmetry.", "Through its 6 O, Cu1 shares faces with 2 V, and corners with 6 P. Through its 5 O, Cu2 shares edges with 1 V and 2 P, and corners with 2 V, 1 Sb and 1 P. Through their 6 O, V1 and V3 each share a face with 1 Cu, and corners with 1 Cu and 6 P. Through its 6 O, V2 shares an edge with 1 Cu, and corners with 6 P. Through its 6 O, Sb shares corners with 1 Cu and 6 P. Through their 4 O, P1, P3 and P5 each share corners with 1 Cu, 3 V and 1 Sb. Through their 4 O, P2 and P4 each share an edge with 1 Cu, and corners with 1 Cu, 3 V and 1 Sb. Through its 4 O, P6 shares corners with 2 Cu, 3 V and 1 Sb.", "The formation energy is relative to fcc Cu, V's fitted energy, rhombohedral Sb, black P (measured enthalpies usually start from red P or else from white P, which lies higher) and O₂'s fitted energy.", "No other structure of this formula was found to lie lower.", "The magnetic order is undecided, since the lowest states are too close to rank with confidence.", "Occupations of the d shells' natural orbitals, out of 1 for each spin, with U = 1 eV on V: V2, majority 0.98, 0.74, 0.27, 0.21, 0.18 and minority 0.23, 0.20, 0.13, 0.09, 0.07; V1, majority 0.98, 0.90, 0.24, 0.21, 0.15 and minority 0.21, 0.19, 0.11, 0.08, 0.07; V3, majority 0.98, 0.91, 0.25, 0.20, 0.15 and minority 0.21, 0.19, 0.11, 0.07 × 2.", "The electrons with a U may settle in several states, and this is the lowest that a search found in this cell. The orbitals with a U have less symmetry than the starting structure, and the atoms were free to follow.", "Any gap is under 0.05 eV. Its Fermi level lies about 0.3 eV below a gap of about 0.8 eV, with 2 holes between them for every 36 atoms.", "The crystal comes out as a metal with its U, which suits insulators: a U favours moments, and an order of charges or orbitals that would open a gap can be missed."]}, "run_times": {"relaxation_and_ground_state": ["The learned potential PET-OMat, first guess at the structure, which DFT may not use (36 atoms): 15 s on 4 vCPUs (AMD EPYC).", "r²SCAN+U single point, 3 runs (36 atoms, 3×3×3 k-mesh, spin-polarised): 4.1 to 6.9 min each on 16 vCPUs (AMD EPYC), summing to 17 min.", "r²SCAN+U search for the lowest filling of the orbitals, 3 runs (36 atoms, spin-polarised, light settings): from 2.1 min to 15 min (both of those: 8 k-points) on 4 vCPUs (AMD EPYC), summing to 25 min.", "r²SCAN+U single point, 57 runs: from 25 s (36 atoms, 3×3×3 k-mesh, spin-polarised, light settings) to 11 min (72 atoms, 108 k-points, spin-polarised) on 16 vCPUs (AMD EPYC), summing to 1.7 h.", "r²SCAN+U relaxation, unconverged (36 atoms, 98 k-points, spin-polarised, 41 steps): 27 min on 16 vCPUs (AMD EPYC).", "r²SCAN+U relaxation, 7 runs (spin-polarised): from 6.1 min (36 atoms, 108 k-points, 7 steps) to 23 min (36 atoms, 108 k-points, 40 steps) on 16 vCPUs (AMD EPYC), summing to 69 min.", "r²SCAN+U single point with band energies, 2 runs (36 atoms, 6×6×6 k-mesh, spin-polarised): 4.0 min (bands at 45 k-points) and 6.3 min (bands at 260 k-points) on 16 vCPUs (AMD EPYC).", "r²SCAN+U single point with density of states (36 atoms, 60 k-points, 480-point k-mesh for the density of states, spin-polarised): 2.6 min on 16 vCPUs (AMD EPYC).", "r²SCAN+U+SOC single point with density of states (36 atoms, 60 k-points, 480-point k-mesh for the density of states): 13 min on 16 vCPUs (AMD EPYC).", "Together these used 66 vCPU-hours."]}}